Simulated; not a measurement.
{"material": "amorphous Ga₀.₅La₀.₅O₁.₀₉N₀.₂₇ on 4H-SiC", "family": "amorphous insulators on GaN and silicon carbide", "design": {"channel": "4H-SiC", "host": "Ga", "guest": "La", "share": 0.5, "nitrogen": 0.2}, "what": "one cell of amorphous Ga₀.₅La₀.₅O₁.₀₉N₀.₂₇", "formula": "Ga22La22N12O48", "method": "Quenched from the melt with the learned potential PET-MAD, which also gave the vibrations, and relaxed with its cell in r²SCAN (our DFT code). The gap with vibrations is from one snapshot, so its difference from the gap at rest is noisy. A gap is at Γ. It passes over one filled level for every 20 anions, and up to as many empty ones that are spread over fewer than ten atoms. The optical permittivity is from r²SCAN in VASP.", "check_against_measurements": {"summary": "Barriers for holes were compared with 18 photoemission values from three groups, mostly of simple oxides on GaN. A change of insulator within one group's values was 0.63 eV off, against 1.03 eV for predicting no change, but among the metal oxides alone it was hardly better than predicting no change. Barriers for electrons failed the same check (1.6 eV off, no better than no change), and oxynitrides, the interface's own dipole and the other properties are unchecked.", "properties": {"barrier for holes": {"bar": "missed, with an error in a change of 0.63 eV, where 0.5 was allowed and predicting no change gives 1.03", "least_change_taken_as_resolved": "0.65 eV"}}, "failed": {"barrier for electrons": "an error in a change of 1.63 eV, against a bar of 0.50 and 1.60 for predicting no change"}}, "known_limit": "Against 12 measured cases on GaN and SiC, ten of this method's conduction edges were within about 0.8 eV, as often high as low. MgO's was about 3 eV too low, and that of an oxide of Al and Ti 1.5 eV too high. So a change in the barrier for electrons between insulators was no better than predicting none.", "caveats": ["By our own rule, a cell is partly crystallised if its cations' strongest Bragg peak is over half a perfect crystal's. Glassy ones have 0.15 to 0.4 of it, and some lie between.", "The hybrid's gaps of these glasses can miss those of real films by about 2 eV either way. Silica's is 9.9 eV against a measured 8.9 (Afanas'ev and Stesmans, 2000), and MgO's barriers on GaN are 2.3 eV for holes and 0.1 for electrons, against a measured 1.2 and 2.8 (Supardan and colleagues, 2019)."], "quench_ps": 14.1, "partly_crystallised": false, "density_g_cm3": 5.639, "optical_permittivity_zz": 4.22, "gap_ev": {"r2scan": 2.719, "hse06": 3.549, "dielectric_dependent_pbe0": 4.172, "dielectric_dependent_pbe0_with_vibrations": 4.058}, "cations": {"Ga": {"anions_around": 4.0, "median_bond_angstrom": 1.882}, "La": {"anions_around": 6.409, "median_bond_angstrom": 2.509}}, "largest_force_left_ev_angstrom": 0.018, "structure_from_learned_potential": {"lattice_angstrom": [[11.78, 0.0, 0.0], [0.0, 11.78, 0.0], [0.0, 0.0, 11.78]], "sites_fractional": [["O", 0.6111, 0.8083, 0.7372], ["O", 0.5994, 0.4039, 0.9398], ["Ga", 0.3478, 0.0123, 0.5308], ["O", 0.9686, 0.7977, 0.13], ["Ga", 0.9159, 0.8526, 0.7375], ["La", 0.1052, 0.7821, 0.5287], ["O", 0.6729, 0.9184, 0.3629], ["O", 0.7879, 0.2241, 0.161], ["La", 0.8736, 0.8833, 0.2959], ["O", 0.782, 0.3517, 0.7292], ["O", 0.9302, 0.7315, 0.4296], ["La", 0.4721, 0.3083, 0.0676], ["La", 0.9144, 0.5083, 0.772], ["La", 0.6682, 0.4099, 0.5654], ["O", 0.3432, 0.9897, 0.8107], ["Ga", 0.1784, 0.1806, 0.093], ["Ga", 0.7077, 0.6849, 0.7072], ["N", 0.2589, 0.3173, 0.1205], ["La", 0.1514, 0.8735, 0.1749], ["O", 0.0231, 0.1556, 0.1186], ["Ga", 0.9207, 0.767, 0.9838], ["La", 0.8382, 0.0966, 0.0101], ["Ga", 0.6664, 0.8692, 0.0783], ["Ga", 0.3743, 0.0516, 0.2599], ["O", 0.0498, 0.3195, 0.7478], ["La", 0.0063, 0.5122, 0.1165], ["O", 0.1205, 0.4887, 0.2804], ["O", 0.2079, 0.5642, 0.0388], ["La", 0.3775, 0.1976, 0.7568], ["O", 0.1942, 0.1563, 0.933], ["O", 0.2544, 0.8309, 0.0134], ["La", 0.401, 0.8227, 0.7283], ["O", 0.5444, 0.3192, 0.7145], ["Ga", 0.0716, 0.2468, 0.8851], ["O", 0.7277, 0.2761, 0.4244], ["O", 0.9042, 0.1019, 0.3346], ["La", 0.652, 0.1132, 0.2619], ["Ga", 0.4888, 0.4602, 0.2898], ["O", 0.454, 0.179, 0.9205], ["O", 0.3293, 0.0972, 0.4012], ["O", 0.7665, 0.7815, 0.9562], ["Ga", 0.3236, 0.4936, 0.5208], ["Ga", 0.6589, 0.3105, 0.8286], ["N", 0.3395, 0.4573, 0.3534], ["Ga", 0.2321, 0.362, 0.2716], ["O", 0.7698, 0.0742, 0.5533], ["N", 0.4229, 0.9013, 0.2486], ["Ga", 0.1805, 0.4145, 0.7334], ["N", 0.7581, 0.979, 0.148], ["O", 0.8736, 0.4973, 0.548], ["N", 0.8735, 0.7056, 0.6929], ["N", 0.448, 0.5604, 0.596], ["La", 0.3872, 0.691, 0.0903], ["Ga", 0.3523, 0.8092, 0.3619], ["O", 0.2444, 0.0567, 0.164], ["O", 0.1434, 0.2638, 0.3551], ["N", 0.5736, 0.9233, 0.9585], ["La", 0.7401, 0.4117, 0.2659], ["La", 0.1138, 0.0984, 0.4484], ["La", 0.465, 0.5093, 0.7921], ["O", 0.483, 0.5163, 0.1343], ["O", 0.4793, 0.1219, 0.1652], ["O", 0.4946, 0.7531, 0.4117], ["La", 0.1664, 0.6836, 0.8759], ["Ga", 0.5664, 0.8249, 0.2839], ["N", 0.6043, 0.5047, 0.3893], ["O", 0.0102, 0.9371, 0.6411], ["O", 0.8105, 0.5193, 0.1135], ["O", 0.0709, 0.9191, 0.3609], ["O", 0.2349, 0.0819, 0.6187], ["Ga", 0.6806, 0.8884, 0.8539], ["O", 0.9671, 0.2257, 0.5312], ["Ga", 0.8431, 0.6545, 0.5311], ["Ga", 0.2328, 0.5865, 0.3302], ["O", 0.2919, 0.8659, 0.4968], ["Ga", 0.5507, 0.6231, 0.4838], ["N", 0.6857, 0.6814, 0.5489], ["Ga", 0.8388, 0.1745, 0.4577], ["O", 0.0029, 0.8505, 0.8762], ["O", 0.7964, 0.9548, 0.7722], ["O", 0.7312, 0.1807, 0.8723], ["La", 0.1447, 0.9887, 0.7902], ["O", 0.675, 0.5713, 0.8056], ["O", 0.97, 0.6219, 0.9448], ["La", 0.6591, 0.913, 0.5596], ["O", 0.2337, 0.382, 0.5889], ["O", 0.4815, 0.9849, 0.6016], ["O", 0.5642, 0.3212, 0.2397], ["N", 0.2592, 0.7227, 0.2637], ["La", 0.6672, 0.5925, 0.0192], ["O", 0.1028, 0.5514, 0.7367], ["N", 0.2938, 0.3906, 0.8464], ["Ga", 0.2242, 0.4139, 0.9909], ["O", 0.0606, 0.3728, 0.9797], ["O", 0.3866, 0.6733, 0.873], ["Ga", 0.935, 0.2194, 0.2298], ["O", 0.1925, 0.5934, 0.4851], ["O", 0.2045, 0.8052, 0.7207], ["N", 0.6086, 0.7412, 0.1557], ["La", 0.8638, 0.1612, 0.712], ["O", 0.9812, 0.1199, 0.862], ["La", 0.0427, 0.4109, 0.4637], ["La", 0.4032, 0.0044, 0.0005], ["O", 0.9361, 0.3642, 0.2853]]}, "structure_after_r2scan": {"lattice_angstrom": [[11.757, -0.008, 0.002], [-0.008, 11.75, -0.305], [0.002, -0.305, 11.788]], "sites_fractional": [["O", 0.5992, 0.8153, 0.7534], ["O", 0.5946, 0.4055, 0.9339], ["Ga", 0.3498, 0.0125, 0.5321], ["O", 0.9724, 0.7797, 0.1333], ["Ga", 0.9153, 0.8537, 0.7421], ["La", 0.1032, 0.7921, 0.5244], ["O", 0.6632, 0.9201, 0.3681], ["O", 0.7889, 0.2236, 0.1625], ["La", 0.8762, 0.8923, 0.3094], ["O", 0.7831, 0.3529, 0.7219], ["O", 0.926, 0.7344, 0.434], ["La", 0.4747, 0.3046, 0.0664], ["La", 0.9059, 0.5139, 0.7634], ["La", 0.6654, 0.4043, 0.562], ["O", 0.352, 0.9675, 0.8146], ["Ga", 0.1838, 0.1772, 0.0912], ["Ga", 0.6981, 0.6934, 0.7104], ["N", 0.2651, 0.316, 0.1168], ["La", 0.1476, 0.8771, 0.1762], ["O", 0.0276, 0.1559, 0.1132], ["Ga", 0.9208, 0.7657, 0.9851], ["La", 0.8245, 0.0927, 0.0058], ["Ga", 0.6847, 0.873, 0.0839], ["Ga", 0.3723, 0.0509, 0.2609], ["O", 0.0567, 0.2926, 0.7508], ["La", 0.004, 0.5255, 0.1136], ["O", 0.119, 0.4899, 0.2742], ["O", 0.2094, 0.5623, 0.0365], ["La", 0.3877, 0.1753, 0.7573], ["O", 0.1957, 0.1496, 0.931], ["O", 0.2498, 0.821, 0.0185], ["La", 0.3938, 0.7979, 0.7045], ["O", 0.5443, 0.3116, 0.7088], ["Ga", 0.0689, 0.2379, 0.8944], ["O", 0.7222, 0.2655, 0.4195], ["O", 0.9178, 0.109, 0.3338], ["La", 0.6535, 0.1159, 0.2643], ["Ga", 0.4891, 0.4623, 0.2921], ["O", 0.4542, 0.1644, 0.926], ["O", 0.3266, 0.095, 0.4055], ["O", 0.7669, 0.784, 0.9541], ["Ga", 0.3176, 0.4996, 0.5212], ["Ga", 0.6612, 0.3128, 0.8203], ["N", 0.3377, 0.4634, 0.3532], ["Ga", 0.2313, 0.3645, 0.2673], ["O", 0.791, 0.0689, 0.5443], ["N", 0.4173, 0.8988, 0.2495], ["Ga", 0.1777, 0.3963, 0.7311], ["N", 0.7818, 0.9746, 0.1645], ["O", 0.8598, 0.503, 0.5385], ["N", 0.8652, 0.7076, 0.695], ["N", 0.4394, 0.577, 0.598], ["La", 0.3763, 0.6837, 0.0977], ["Ga", 0.3494, 0.808, 0.3595], ["O", 0.2486, 0.055, 0.1593], ["O", 0.143, 0.2673, 0.3476], ["N", 0.621, 0.9762, 0.9808], ["La", 0.7434, 0.4147, 0.2661], ["La", 0.1193, 0.1151, 0.4548], ["La", 0.4583, 0.5001, 0.7866], ["O", 0.485, 0.5172, 0.139], ["O", 0.4791, 0.119, 0.171], ["O", 0.4877, 0.7335, 0.3865], ["La", 0.1667, 0.6756, 0.872], ["Ga", 0.5627, 0.8259, 0.2797], ["N", 0.6045, 0.5021, 0.397], ["O", 0.0112, 0.9367, 0.651], ["O", 0.8056, 0.5242, 0.1162], ["O", 0.079, 0.9279, 0.3739], ["O", 0.2367, 0.077, 0.6268], ["Ga", 0.6817, 0.901, 0.8581], ["O", 0.9671, 0.2445, 0.5328], ["Ga", 0.8339, 0.6623, 0.5321], ["Ga", 0.229, 0.5894, 0.3315], ["O", 0.3065, 0.8595, 0.5057], ["Ga", 0.5488, 0.6285, 0.485], ["N", 0.6771, 0.7044, 0.5512], ["Ga", 0.8453, 0.1808, 0.456], ["O", 0.0018, 0.8497, 0.8813], ["O", 0.7933, 0.9564, 0.7645], ["O", 0.737, 0.1885, 0.8635], ["La", 0.1493, 0.9808, 0.7992], ["O", 0.6678, 0.5702, 0.793], ["O", 0.9648, 0.6182, 0.9383], ["La", 0.6599, 0.927, 0.5684], ["O", 0.23, 0.3836, 0.5817], ["O", 0.4851, 0.01, 0.6056], ["O", 0.5666, 0.3229, 0.2374], ["N", 0.2453, 0.725, 0.2666], ["La", 0.665, 0.5925, 0.0155], ["O", 0.0963, 0.5329, 0.7351], ["N", 0.2937, 0.3832, 0.8437], ["Ga", 0.2238, 0.4081, 0.9897], ["O", 0.0609, 0.3715, 0.9846], ["O", 0.3815, 0.6695, 0.8635], ["Ga", 0.9404, 0.22, 0.2266], ["O", 0.1851, 0.5974, 0.486], ["O", 0.1985, 0.7926, 0.7175], ["N", 0.599, 0.7517, 0.1387], ["La", 0.8768, 0.1618, 0.712], ["O", 0.9765, 0.1113, 0.8698], ["La", 0.0398, 0.4224, 0.46], ["La", 0.4213, 0.989, 0.0006], ["O", 0.9335, 0.3663, 0.2889]]}, "run_times": ["r²SCAN and HSE06 on the channel's crystal in our DFT code (8 atoms): 8 s on 16 vCPUs (Intel Xeon).", "melt, quench and vibrations of the glass with PET-MAD, 6 runs (104 atoms): 1,537 to 4,148 s each on 4 vCPUs (AMD EPYC).", "r²SCAN relaxation of the glass in our DFT code, 6 runs (104 atoms): 262 to 788 s each on 16 vCPUs (Intel Xeon).", "levels of the glass in our DFT code, once with HSE06 and twice with dielectric-dependent PBE0, 6 runs (104 atoms): 551 to 705 s each on 16 vCPUs (Intel Xeon).", "melt and quench of the insulator on the channel with PET-MAD, 10 runs (278 atoms): 1,069 to 2,446 s each on 16 vCPUs (AMD EPYC).", "r²SCAN relaxation of the stack in our DFT code, 10 runs (374 atoms): 213 to 881 s each on 16 vCPUs (Intel Xeon)."]}